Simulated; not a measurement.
{"material": "AlN with Be on 16.7% of the cation sites and Ge on 16.7% of the cation sites, stress-free", "series": ["AlN with 8 Be on cation sites and 8 X on cation sites, in a cell of 48 formula units, stress-free: the element X changes", "AlN with n Be on cation sites and n Ge on cation sites, in a cell of 48 formula units, stress-free: the number n changes", "AlN with 8 X on cation sites and 8 Ge on cation sites, in a cell of 48 formula units, stress-free: the element X changes"], "method": "Plane-wave PAW DFT in our DFT code, with static nuclei, in a neutral periodic cell of 48 formula units, Al32Be8Ge8N48. Structures were searched with the learned potential PET-MAD, which also proposed the steps, and relaxed on r²SCAN+rVV10's forces at the k-point (¼, ¼, ¼). Values in r²SCAN, PBEsol and LDA are each relaxed again in that functional, on its own lattice, and HSE06's are single points on the r²SCAN+rVV10 structures. Energies, gaps and charges are taken on four k-points that include Γ, after a search for lower electronic states, which also tries spin in the main method, and in the others if the gap is narrow. A gap is between the last filled and the first empty level there, a defect's included. The smooth cutoff is centred at 570 eV, or 510 eV in HSE06. The cell's size and c/a are free, and it keeps its hexagonal or cubic shape. The cations are in one fixed quasi-random arrangement. Coordinations are Hoppe's effective ones, with their weighted bond lengths. The layered structure is the wurtzite's own cell, relaxed with each column's mean buckling held at zero, so it needn't be a minimum. Rock salt and zinc blende have a quasi-random arrangement of their own. Two cells' levels are lined up by the mean electrostatic potential at their N atoms. There is no vibrational, surface or interface energy.", "known_errors": ["The checks against measurements give mean differences, for r²SCAN+rVV10 unless another method is named. Our marks were set beforehand. A value's is in brackets, and changes between compositions or stresses have to be within 50% of their size, with 80% going the right way.", "The lattice constant a, against AlScN and GaScN films: 0.8% off on 13 values (mark 1%); the changes are 31% off; 9 of 9 go the right way. This met our marks.", "The ratio c/a, against AlScN, AlBN, GaScN and ZnMgO films: 0.9% off on 20 values (mark 1.5%); the changes are 33% off; 12 of 12 go the right way. This met our marks.", "The HSE06 gap, against AlScN, AlBN, AlYN and ZnMgO films: 12% off on 13 values (mark 10%); the changes are 39% off; 7 of 8 go the right way. This missed our marks.", "The dopant's share past which rock salt is lower than wurtzite, against where it first appears in films: 33% off on 4 values (mark 25%). This missed our marks. It's 49% against 35 to 40% in AlScN, 37% against 58% in ZnMgO, and 19% against 30% in AlCrN.", "Other dopants weren't checked, nor the effects of vacancies or strain.", "VASP's r²SCAN+rVV10 differs by 1% on 7 energies (of 339 meV per formula unit on average).", "In undoped crystals, on 33 energies (of 350 meV per formula unit on average), the differences from the RPA are 3% for r²SCAN+rVV10, 5% for r²SCAN, 9% for PBEsol, 6% for LDA and 4% for HSE06.", "A doped cell's stress-free phases are searched twice, the second time harder. So a lower form may remain.", "Another quasi-random arrangement of the dopants changed 36 energies between phases by 5% on average, and 27 meV per formula unit at most."], "energy_over_the_wurtzite_phase_meV_per_formula_unit": {"layered hexagonal (held flat)": {"r²SCAN+rVV10": 326.2, "r²SCAN": 333.6, "PBEsol": 291.2, "LDA": 295.5, "HSE06": 323.8, "methods_agree_on_the_sign": "yes"}, "rock salt": {"r²SCAN+rVV10": 494.2, "r²SCAN": 531.9, "PBEsol": 401.7, "LDA": 395.1, "HSE06": 493.6, "methods_agree_on_the_sign": "yes"}, "zinc blende": {"r²SCAN+rVV10": 8.4, "r²SCAN": 8.9, "PBEsol": 7.9, "LDA": 7.4, "HSE06": 12.8, "methods_agree_on_the_sign": "yes"}}, "lowest_of_these": {"r²SCAN+rVV10": "wurtzite", "r²SCAN": "wurtzite", "PBEsol": "wurtzite", "LDA": "wurtzite", "HSE06": "wurtzite"}, "changes": {"from": "AlN, stress-free", "the layered hexagonal (held flat) phase's energy over the wurtzite phase's, in meV per formula unit": {"r²SCAN+rVV10": 108.8, "r²SCAN": 106.2, "PBEsol": 106.5, "LDA": 114.3, "HSE06": 107.9, "methods_agree_on_the_sign": "yes"}, "the rock salt phase's energy over the wurtzite phase's, in meV per formula unit": {"r²SCAN+rVV10": 193.3, "r²SCAN": 189.7, "PBEsol": 193.0, "LDA": 201.1, "HSE06": 203.2, "methods_agree_on_the_sign": "yes"}, "the zinc blende phase's energy over the wurtzite phase's, in meV per formula unit": {"r²SCAN+rVV10": -39.5, "r²SCAN": -39.4, "PBEsol": -36.6, "LDA": -37.7, "HSE06": -39.5, "methods_agree_on_the_sign": "yes"}, "the wurtzite phase's gap, in eV": {"r²SCAN+rVV10": -1.44, "r²SCAN": -1.45, "PBEsol": -1.28, "LDA": -1.39, "HSE06": -1.3, "methods_agree_on_the_sign": "yes"}, "the wurtzite phase's last filled and first empty levels, in eV": {"HSE06": [0.94, -0.36]}}, "phases": {"wurtzite": {"search": "PET-MAD relaxed 51 starts, of which 50 kept this phase, and r²SCAN+rVV10 refined 2.", "r²SCAN+rVV10": {"a_A": 3.066, "c_A": 4.935, "c_over_a": 1.61, "mean_u": 0.3798, "least_and_most_buckling_of_a_column_A": [0.55, 0.72], "volume_per_cation_site_A3": 20.09, "by_element": {"Al": {"coordination": 4.0, "bond_A": 1.88, "bader_charge_e": 2.5}, "Be": {"coordination": 3.8, "bond_A": 1.802, "bader_charge_e": 1.73}, "Ge": {"coordination": 3.9, "bond_A": 1.863, "bader_charge_e": 2.08}, "N": {"coordination": 3.9, "bond_A": 1.866, "bader_charge_e": -2.3}}}, "r²SCAN": {"a_A": 3.07, "c_A": 4.942}, "PBEsol": {"a_A": 3.073, "c_A": 4.943}, "LDA": {"a_A": 3.048, "c_A": 4.904}, "gap_eV": {"r²SCAN+rVV10": 3.45, "r²SCAN": 3.45, "PBEsol": 2.83, "LDA": 3.03, "HSE06": 4.33}}, "layered hexagonal (held flat)": {"r²SCAN+rVV10": {"a_A": 3.215, "c_A": 4.29, "c_over_a": 1.334, "mean_u": 0.5, "least_and_most_buckling_of_a_column_A": [0.0, 0.0], "volume_per_cation_site_A3": 19.21, "by_element": {"Al": {"coordination": 4.3, "bond_A": 1.919, "bader_charge_e": 2.52}, "Be": {"coordination": 3.1, "bond_A": 1.781, "bader_charge_e": 1.75}, "Ge": {"coordination": 4.2, "bond_A": 1.891, "bader_charge_e": 2.15}, "N": {"coordination": 4.1, "bond_A": 1.894, "bader_charge_e": -2.33}}}, "r²SCAN": {"a_A": 3.217, "c_A": 4.305}, "PBEsol": {"a_A": 3.228, "c_A": 4.288}, "LDA": {"a_A": 3.204, "c_A": 4.245}, "gap_eV": {"r²SCAN+rVV10": 2.21, "r²SCAN": 2.23, "PBEsol": 1.64, "LDA": 1.64, "HSE06": 3.04}, "last_filled_and_first_empty_levels'_shifts_from_the_wurtzite_phase_eV": {"HSE06": [1.14, -0.15]}}, "rock salt": {"search": "PET-MAD relaxed 59 starts, of which 59 kept this phase, and r²SCAN+rVV10 refined 6.", "r²SCAN+rVV10": {"a_A": 4.037, "volume_per_cation_site_A3": 16.45, "by_element": {"Al": {"coordination": 5.9, "bond_A": 2.015, "bader_charge_e": 2.54}, "Ge": {"coordination": 5.9, "bond_A": 1.996, "bader_charge_e": 2.21}, "Be": {"coordination": 3.1, "bond_A": 1.773, "bader_charge_e": 1.74}, "N": {"coordination": 5.4, "bond_A": 1.979, "bader_charge_e": -2.35}}}, "r²SCAN": {"a_A": 4.044}, "PBEsol": {"a_A": 4.043}, "LDA": {"a_A": 4.01}, "gap_eV": {"r²SCAN+rVV10": 3.18, "r²SCAN": 3.16, "PBEsol": 2.53, "LDA": 2.61, "HSE06": 3.96}, "last_filled_and_first_empty_levels'_shifts_from_the_wurtzite_phase_eV": {"HSE06": [0.15, -0.22]}}, "zinc blende": {"search": "PET-MAD relaxed 51 starts, of which 51 kept this phase, and r²SCAN+rVV10 refined 2.", "r²SCAN+rVV10": {"a_A": 4.316, "volume_per_cation_site_A3": 20.1, "by_element": {"Al": {"coordination": 4.0, "bond_A": 1.88, "bader_charge_e": 2.49}, "Ge": {"coordination": 4.0, "bond_A": 1.866, "bader_charge_e": 2.05}, "Be": {"coordination": 3.9, "bond_A": 1.807, "bader_charge_e": 1.73}, "N": {"coordination": 4.0, "bond_A": 1.868, "bader_charge_e": -2.29}}}, "r²SCAN": {"a_A": 4.322}, "PBEsol": {"a_A": 4.325}, "LDA": {"a_A": 4.29}, "gap_eV": {"r²SCAN+rVV10": 3.39, "r²SCAN": 3.44, "PBEsol": 2.73, "LDA": 2.76, "HSE06": 4.08}, "last_filled_and_first_empty_levels'_shifts_from_the_wurtzite_phase_eV": {"HSE06": [-0.36, -0.6]}}}, "r²SCAN+rVV10_structure_of_the_wurtzite_phase": {"cell_A": [[9.198, 0.0, 0.0], [0.0, 10.621, 0.0], [0.0, 0.0, 9.87]], "fractional_positions": {"Al": "0.9944 0.9952 0.9979; 0.1704 0.2437 0.0007; 0.0064 0.1681 0.2499; 0.9994 0.9997 0.5015; 0.1733 0.2427 0.5032; 0.0055 0.1654 0.7492; 0.1732 0.4130 0.7471; 0.9981 0.6681 0.2480; 0.1716 0.9244 0.2485; 0.0052 0.4982 0.5023; 0.9993 0.6677 0.7493; 0.1770 0.9255 0.7470; 0.3304 0.1645 0.2493; 0.4931 0.4124 0.2483; 0.4940 0.2430 0.5105; 0.3353 0.4996 0.9931; 0.5039 0.7599 0.9872; 0.4963 0.9254 0.2476; 0.4985 0.7602 0.5097; 0.4933 0.9251 0.7547; 0.8330 0.2437 0.9960; 0.6633 0.1622 0.2479; 0.6613 0.9999 0.4991; 0.8327 0.2450 0.5033; 0.6589 0.1666 0.7493; 0.8310 0.4155 0.7474; 0.6648 0.5029 0.9901; 0.8301 0.9201 0.2436; 0.6621 0.4987 0.5095; 0.8319 0.7545 0.5025; 0.6614 0.6667 0.7534; 0.8284 0.9167 0.7588", "Be": "0.1717 0.4091 0.2534; 0.3443 0.0028 0.0002; 0.3410 0.0067 0.5083; 0.3361 0.1654 0.7473; 0.4998 0.4108 0.7494; 0.3403 0.6665 0.7490; 0.6621 0.9928 0.0016; 0.8205 0.7590 0.9992", "Ge": "0.0028 0.4997 0.0003; 0.1720 0.7544 0.9902; 0.1665 0.7566 0.5072; 0.4963 0.2423 0.9898; 0.3322 0.6617 0.2469; 0.3331 0.4947 0.5101; 0.8356 0.4141 0.2516; 0.6681 0.6690 0.2495", "N": "0.0009 0.0004 0.1902; 0.1677 0.2582 0.1916; 0.0005 0.1670 0.4400; 0.1704 0.4162 0.4359; 0.9990 0.9973 0.6917; 0.1717 0.2484 0.6917; 0.0007 0.1644 0.9412; 0.1658 0.4163 0.9397; 0.0031 0.4978 0.1925; 0.1688 0.7494 0.1872; 0.0027 0.6673 0.4394; 0.1695 0.9159 0.4397; 0.0013 0.4996 0.6910; 0.1725 0.7485 0.6928; 0.9998 0.6677 0.9439; 0.1699 0.9178 0.9398; 0.3322 0.0015 0.1806; 0.4997 0.2502 0.1847; 0.3350 0.1605 0.4376; 0.4975 0.4171 0.4384; 0.3352 0.0098 0.6827; 0.4946 0.2556 0.6968; 0.3327 0.1606 0.9360; 0.5001 0.4137 0.9373; 0.3273 0.4986 0.1887; 0.4980 0.7471 0.1887; 0.3320 0.6655 0.4388; 0.4935 0.9187 0.4381; 0.3391 0.5048 0.6947; 0.4935 0.7500 0.6957; 0.3345 0.6671 0.9358; 0.4992 0.9257 0.9451; 0.6650 0.9999 0.1853; 0.8330 0.2517 0.1897; 0.6649 0.1694 0.4384; 0.8334 0.4182 0.4398; 0.6663 0.0001 0.6882; 0.8337 0.2490 0.6921; 0.6664 0.1627 0.9416; 0.8367 0.4170 0.9424; 0.6668 0.4994 0.1898; 0.8312 0.7481 0.1866; 0.6638 0.6660 0.4393; 0.8321 0.9169 0.4366; 0.6623 0.4977 0.6955; 0.8318 0.7485 0.6897; 0.6712 0.6696 0.9443; 0.8261 0.9115 0.9478"}}, "run_times": ["one phase's search with PET-MAD, and its r²SCAN+rVV10 relaxations in our DFT code, 6 runs (96 atoms): 119 to 312 s each on 8 vCPUs (AMD EPYC 9755, Intel Xeon).", "one route's r²SCAN+rVV10 relaxations and elastic bands in our DFT code, with starts and steps from PET-MAD (96 atoms): 671 s on 8 vCPUs (AMD EPYC 9755).", "r²SCAN+rVV10 single points in our DFT code, with a search for lower electronic states and Bader charges (96 atoms): 495 s on 8 vCPUs (AMD EPYC 9755).", "the phases, bands and saddle relaxed again in r²SCAN, in our DFT code, with steps from PET-MAD (96 atoms): 398 s on 8 vCPUs (AMD EPYC 9755).", "r²SCAN single points in our DFT code, with a search for lower electronic states (96 atoms): 113 s on 8 vCPUs (AMD EPYC 9755).", "the phases, bands and saddle relaxed again in PBEsol, in our DFT code, with steps from PET-MAD (96 atoms): 455 s on 8 vCPUs (AMD EPYC 9755).", "PBEsol single points in our DFT code, with a search for lower electronic states (96 atoms): 54 s on 8 vCPUs (AMD EPYC 9755).", "the phases, bands and saddle relaxed again in LDA, in our DFT code, with steps from PET-MAD (96 atoms): 347 s on 8 vCPUs (AMD EPYC 9755).", "LDA single points in our DFT code, with a search for lower electronic states (96 atoms): 49 s on 8 vCPUs (AMD EPYC 9755).", "HSE06 single points in our DFT code, with a search for lower electronic states (96 atoms): 32 s on one H100."]}